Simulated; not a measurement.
{"formula": "C6H14Mn2N2O10P2", "space_group": "P2_1/c", "property": "magnetocrystalline anisotropy and orbital moments", "method": {"name": "r²SCAN with spin–orbit coupling, in the projected form, by second variation, without the spins' canting", "program": "dft", "known_error": "On insulators with first-row d³ or high-spin d⁵ ions in our tests, it missed the measured anisotropy by up to 0.35 meV per magnetic atom. On eight of those in the DFT code, second variation missed by up to 0.13 meV, which was half of that crystal's measured value, and gave the wrong sign for one with a tiny anisotropy. r²SCAN has no unique form for spins that can tilt. On 60 random magnets with small cells, in the DFT code but with older PAW data and coarser k-meshes, the spin–orbit part in its multicollinear form, which we trust less, differed from the projected form's by a median of 21%, and had the other sign for 6."}, "notes": ["The anisotropy is for 0 K, and includes the dipolar energy.", "The remaining notes are on the crystal's structure and ground state.", "Without a U, the gap in r²SCAN+rVV10 of a compound with moments on an open d shell can be several times too narrow.", "r²SCAN+rVV10 can choose the wrong magnetic order, or give one to a crystal that really has none."], "caution": "Some of these results are doubtful; see the notes after them.", "structure": {"cell": {"a": 6.007, "b": 10.63, "c": 10.313, "beta": 99.07}, "sites": [["N", "4e", 0.2057, 0.0697, 0.0118], ["H", "4e", 0.0504, 0.1958, 0.1254], ["H", "4e", 0.0856, 0.6799, 0.5387], ["H", "4e", 0.0671, 0.0188, 0.8202], ["H", "4e", 0.2981, 0.0325, 0.0985], ["H", "4e", 0.3062, 0.5692, 0.3868], ["H", "4e", 0.3036, 0.137, 0.9744], ["H", "4e", 0.26, 0.7151, 0.7693], ["Mn", "4e", 0.3843, 0.1119, 0.4083], ["C", "4e", -0.0018, 0.1286, 0.0469], ["C", "4e", 0.0721, 0.5529, 0.0378], ["C", "4e", 0.1503, 0.5283, 0.4088], ["P", "4e", 0.4687, 0.6543, 0.7703], ["O", "4e", 0.0146, 0.1174, 0.382], ["O", "4e", 0.2677, 0.5655, 0.0098], ["O", "4e", 0.3827, 0.1851, 0.6009], ["O", "4e", 0.4148, 0.513, 0.7509], ["O", "4e", 0.4368, 0.2059, 0.8487]], "relaxed_in": "r²SCAN+rVV10", "starting_structure": "a measured one from the Crystallography Open Database"}, "values": {"anisotropy_constant_MJ_per_m3": 0.027, "anisotropy_energy_meV_per_magnetic_atom": 0.027, "easy_axis": "[1 0 −0.40]", "hard_axis": "b", "direction_is_clear_of_the_known_error": false}, "ground_state": {"method": "r²SCAN+rVV10", "program": "dft", "energy_above_hull_meV_per_atom": 157, "magnetic_order": "antiferromagnetic"}, "notes_on_the_results": {"notes": ["In the calculated order, spins are opposed in all of the Mn–Mn pairs at 3.22 Å. The real crystal's pattern can be another.", "Spin–orbit coupling is added to the collinear state by second variation. In r²SCAN the spin moments within atomic spheres are Mn ±4.14 μB. Without spin–orbit coupling, and on a rough k-mesh, the gap is about 2.1 eV.", "The easiest direction comes out as [1 0 −0.40]. Spins along [1 0 0.76] cost 0.0274 meV per magnetic atom more, and along b, the hardest, 0.0628. The barrier between the first two is K = 0.0270 MJ/m³. K is less than semilocal functionals usually miss by in an insulator, so which direction is easier isn't settled.", "In meV per magnetic atom, the energy along [1 0 0.76] less that along [1 0 −0.40] is made of +0.0053 from spin–orbit coupling in second variation and +0.0220 from the dipolar fields between the atoms (without a sample's shape). Half the change in each element's spin–orbit energy is N +0.0000, H +0.0000, Mn +0.0072, C +0.0004, P −0.0003, O −0.0018. That splits what two elements cause together equally between them, and would add up to the first part if second order were exact.", "Orbital moments projected on orthogonalised (Löwdin) atomic orbitals are all under 0.002 μB.", "The dipolar part is summed over the spin density of the run without spin–orbit coupling. It leaves out each atom's field on itself, taking an atom to be all the points that lie nearest to it. With touching spheres as the atoms, it would be +0.0200 meV per magnetic atom, in place of +0.0220.", "In its projected form, r²SCAN sees the spin density only along the direction that is being tested, so a tilt of the spins away from that direction has no exchange field. Symmetry lets the spins cant when they lie along some of these directions. The projected form leaves out the energy of that canting, which can exceed the whole anisotropy, and reverse its sign. Second variation in the multicollinear form, which includes canting but can also give an ion a false anisotropy, above all one of spin ½, would make the whole energy along [1 0 0.76] less that along [1 0 −0.40] +0.0301 meV per magnetic atom, in place of +0.0274.", "The finest k-mesh has 128 points, with a smearing of 0.05 eV. The directions are compared by their free energies at that smearing. The PAW data and the cutoff, of 594 eV, are the defaults of the DFT code."]}, "run_times": {"this_property": ["r²SCAN single point (72 atoms, 16 k-points, spin-polarised): 2.2 min on 8 vCPUs (Intel Xeon).", "NumPy and SciPy, dipolar sum over the spin density: 2.3 min on 8 vCPUs (Intel Xeon).", "r²SCAN single point with force-theorem magnetic anisotropy, continued from the converged state, 3 runs (72 atoms, 16 k-points, spin-polarised): from 3.7 min to 17 min (128-point k-mesh for the non-self-consistent bands) on 8 vCPUs (Intel Xeon), summing to 32 min.", "Together these used 4.9 vCPU-hours."]}}